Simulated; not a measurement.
{"formula": "K3Mg2PaSe6", "space_group": "C2/m", "property": "effective masses", "method": {"name": "r²SCAN+rVV10 without spin–orbit coupling or phonons, as the bare bands' conductivity masses, averaged over each edge's carriers at 300 K", "program": "The DFT code and BoltzTraP2 26.3.1"}, "notes": ["A carrier's mass is the harmonic mean over directions.", "The distance to the next band is the least at one k-point, among the states within 0.1 eV of the edge.", "A density-of-states mass gives the effective density of states at 300 K, and can lie under the conductivity mass where a band isn't parabolic.", "Values are capped at 50 mₑ. A heavier mass is only rough, and the interpolation's noise can make it far too light.", "In reality an actinide's 5f bands are much changed by spin–orbit coupling and by correlation, which are left out, so the figures for any edge that is made of them are only a rough guide.", "Coordinates of k are in the reciprocal axes of the conventional cell.", "The remaining notes are on the crystal's structure and ground state.", "Few compounds of Pa have been made, so a missing competing phase is likelier than usual.", "The gap in r²SCAN+rVV10 is typically 20 to 30% too narrow, by our tests.", "With spin–orbit coupling a gap in r²SCAN+rVV10 is usually too narrow, so it needn't be nearer the real one than the gap without."], "caution": "Some of these results are doubtful; see the notes after them.", "structure": {"cell": {"a": 7.012, "b": 12.148, "c": 7.912, "beta": 107.15}, "sites": [["K", "2a", 0, 0, 0], ["K", "4g", 0, 0.3317, 0], ["Mg", "4h", 0, 0.1665, 0.5], ["Pa", "2d", 0, 0.5, 0.5], ["Se", "4i", 0.2341, 0, 0.7014], ["Se", "8j", 0.2336, 0.3334, 0.7008]], "relaxed_in": "r²SCAN+rVV10", "starting_structure": "a calculated one from the Alexandria database"}, "values": {"electron_mass_mₑ": "over 50", "electron_masses_by_direction_mₑ": {"at 9° from the normal to the ab plane": "over 50", "across that direction": "over 50"}, "electron_density_of_states_mass_mₑ": 26, "effective_density_of_conduction_states_at_300_K_per_cm3": 3.4e+21, "conduction_bottom_at": "zone-boundary point k = (0, 1, 0.5)", "distance_to_the_next_conduction_band_eV": 0.16, "hole_mass_mₑ": 1.3, "hole_masses_by_direction_mₑ": {"along a": 0.86, "along b": 0.92, "normal to the ab plane": 14}, "hole_density_of_states_mass_mₑ": 2.8, "effective_density_of_valence_states_at_300_K_per_cm3": 1.2e+20, "valence_top_at": "near k = (0.66, 0, −0.08)", "distance_to_the_next_valence_band_eV": 0.17}, "ground_state": {"method": "r²SCAN+rVV10", "program": "dft", "energy_above_hull_meV_per_atom": 0, "magnetic_order": "none"}, "notes_on_the_results": {"notes": ["Electrons, whose edge lies at the zone-boundary point k = (0, 1, 0.5): 350 mₑ at 9° from the normal to the ab plane and 190 across that direction, with a harmonic mean of 230. Their density-of-states mass, with all bands and valleys, is 26.3 mₑ. At the edge's own wavevector, the next band lies 0.25 eV higher. Among the states within 0.1 eV of the edge, that vertical distance falls to about 0.16 eV."], "on_the_method": {"known_error": "We have no test on bands as narrow as its electrons', whose masses depend strongly on the functional, and whose real carriers often hop as small polarons."}}, "run_times": {"this_property": ["r²SCAN+rVV10 single point with band energies, 5 runs (12 atoms, 30 k-points): from 12 s (bands at 55 k-points) to 32 s (bands at 320 k-points) on 16 vCPUs (Intel Xeon), summing to 1.9 min.", "r²SCAN+rVV10 single point with band energies (12 atoms, 30 k-points, bands at 1 k-point): 15 s on 4 vCPUs (Intel Xeon).", "BoltzTraP2, band interpolation and Boltzmann transport (12 atoms, 9 bands, 566 irreducible k-points): 7 s on 4 vCPUs (Intel Xeon).", "Together these used 31 vCPU-minutes."]}}